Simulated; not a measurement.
{"formula": "Mg2CdZn2S5", "space_group": "I-4m2", "property": "Seebeck coefficient against doping and temperature", "of": {"carriers": "electrons"}, "method": {"name": "Boltzmann equation at a constant relaxation time, on r²SCAN's bands with spin–orbit coupling", "program": "The DFT code and BoltzTraP2 26.3.1", "known_error": "In our only tests with gaps over 1 eV in r²SCAN, on three oxides and TiCoSb, whose gaps reach 2.2 eV, it fell short of all 14 measured coefficients, typically by a third. Our checks add no k-points between the lines that a note describes, so a value can occasionally be off by several times what they show, above all where many bands cross near an edge, as in a supercell."}, "notes": ["Each mass is that of one parabolic band with as many electrons and the same conductivity or Seebeck coefficient.", "The values without an axis are for grains of all orientations side by side.", "While one sign of carrier conducts, the coefficient depends on how the relaxation time changes with energy, and not on its length. The second set of values has scattering in proportion to the density of states, which in doped crystals missed measurements by more, nearly always falling short, and sometimes had the wrong sign.", "The highest power factor is sought among the dopings of 10¹⁷ to 10²¹ per cm³ that give the coefficient the carriers' own sign, and leave the Fermi level within 0.5 eV of the gap.", "Doping only moves the Fermi level in the static crystal's bands, which is crude at 10²¹ per cm³. Phonon drag and polarons are left out, and whether the crystal can be so doped or so heated isn't calculated.", "The remaining notes are on the crystal's structure and ground state.", "The gap in r²SCAN is typically 20 to 30% too narrow, by our tests."], "caution": "Some of these results are doubtful; see the notes after them.", "structure": {"cell": {"a": 3.943, "c": 28.148}, "sites": [["Mg", "4e", 0, 0, 0.3931], ["Cd", "2a", 0, 0, 0], ["Zn", "4e", 0, 0, 0.2041], ["S", "2c", 0, 0.5, 0.25], ["S", "4f", 0, 0.5, 0.0562], ["S", "4f", 0, 0.5, 0.6581]], "relaxed_in": "r²SCAN", "starting_structure": "a calculated one, made by putting other elements into a structure from the Materials Project or the Crystallography Open Database and relaxing it with the learned potential PET-OMat"}, "values": {"net_doping_per_cm3": [1e+18, 1e+19, 1e+20, 1e+21], "seebeck_coefficient_microvolt_per_K": {"300 K": [-306, -131, -35, null], "600 K": [-397, -207, -67, null], "900 K": [-451, -257, -95, null]}, "seebeck_coefficient_with_scattering_by_density_of_states_microvolt_per_K": {"300 K": [-260, -93, -14, null], "600 K": [-345, -159, -30, null], "900 K": [-396, -204, -48, null]}, "seebeck_coefficient_by_axis_microvolt_per_K": {"a": {"300 K": [-306, -131, -35, null], "600 K": [-397, -208, -69, null], "900 K": [-453, -259, -101, null]}, "c": {"300 K": [-306, -130, -33, null], "600 K": [-396, -206, -62, null], "900 K": [-447, -253, -82, null]}}, "conductivity_over_relaxation_time_1e18_per_ohm_m_s": {"300 K": [0.12, 1.1, 9.4, null], "600 K": [0.11, 1.1, 9.1, null], "900 K": [0.1, 1.0, 8.7, null]}, "conductivity_over_relaxation_time_by_axis_1e18_per_ohm_m_s": {"a": {"300 K": [0.12, 1.1, 9.6, null], "600 K": [0.11, 1.1, 9.4, null], "900 K": [0.11, 1.0, 9.0, null]}, "c": {"300 K": [0.11, 1.1, 9.1, null], "600 K": [0.11, 1.1, 8.7, null], "900 K": [0.1, 0.98, 8.1, null]}}, "fermi_level_above_the_conduction_band_bottom_eV": {"300 K": [-0.02, 0.06, 0.3, null], "600 K": [-0.11, 0.03, 0.29, null], "900 K": [-0.21, -0.02, 0.27, null]}, "conductivity_mass_in_electron_masses": {"300 K": [0.24, 0.25, 0.3, null], "600 K": [0.25, 0.26, 0.31, null], "900 K": [0.27, 0.28, 0.32, null]}, "seebeck_mass_in_electron_masses": {"300 K": [0.23, 0.23, 0.25, null], "600 K": [0.24, 0.24, 0.25, null], "900 K": [0.24, 0.24, 0.24, null]}, "highest_power_factor_over_relaxation_time_1e10_W_per_m_K2_s": {"300 K": 1.9, "600 K": 5.2, "900 K": 8.9}, "doping_at_that_power_factor_per_cm3": {"300 K": 1e+19, "600 K": 3e+19, "900 K": 4e+19}, "seebeck_coefficient_at_that_power_factor_microvolt_per_K": {"300 K": -133, "600 K": -136, "900 K": -147}, "gap_of_these_bands_eV": 2.79}, "ground_state": {"method": "r²SCAN", "program": "dft", "energy_above_hull_meV_per_atom": 26, "magnetic_order": "none"}, "notes_on_the_results": {"notes": ["The bands have a gap of 2.79 eV, against a gap of 2.81 eV without spin–orbit coupling.", "The sums count the calculated bands' states within 1.2 eV of the band edges, with BoltzTraP2's limit on the Fermi function's argument (fd._FD_XMAX) set to 60. For the second set, our script finds the mean squared velocity at each energy in bins of 0.005 meV, on up to eight randomly shifted k-meshes.", "BoltzTraP2 interpolated the bands from 447 k-points that symmetry leaves distinct, and misses further points near the edges by about 1 meV. The crystal's lattice planes lie up to 14.1 Å apart, so each k-point near a band edge was put on a line of 16 across the zone, at right angles to those planes. As a check, the sums were repeated with lines of half as many, and with a Fourier series that is smoother from one line to the next, each time with other random shifts. That changes the given tables of Seebeck coefficients and conductivities by 1% or less, with a coefficient's size taken as at least 86 μV/K and at most 500.", "A null Seebeck coefficient at one doping is where the Fermi level would lie over 0.5 eV beyond the gap, which wasn't calculated."]}, "run_times": {"this_property": ["r²SCAN+SOC single point with band energies, 3 runs (10 atoms, 49 k-points): from 16 s (bands at 30 k-points) to 30 s (bands at 79 k-points) on 16 vCPUs (AMD EPYC), summing to 67 s.", "r²SCAN+SOC single point with band energies, 2 runs (10 atoms, 49 k-points): 3.6 min (bands at 168 k-points) and 5.5 min (bands at 169 k-points) on 4 vCPUs (Intel Xeon).", "BoltzTraP2, band interpolation and Boltzmann transport, 3 runs (10 atoms, 22 bands): from 18 s (244 irreducible k-points) to 35 s (447 irreducible k-points) on 4 vCPUs (AMD EPYC), summing to 76 s.", "Together these used 60 vCPU-minutes."]}}